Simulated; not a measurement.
{"series": "on amorphous InGaZnO₄ with 6.9 OH per nm²: first AlL₃ binds at O–H and loses L as HL; and in this step the grafted group loses L as HL to another O–H", "what_changes": "the ligand L", "about": "These values are gathered from the members' own records, and the series may have further members that aren't given here. A pair of members is compared in the methods that have both. The methods disagree on it if two put it in opposite orders, each by more than any stated margin, and it's otherwise too close to tell if one is within that margin. Signs are counted likewise. A percentage is null where the mean size is within the margin. Agreement between methods doesn't show that they're right.", "quantities": [{"quantity": "the largest rise on the whole way from the reactants to the products, any desorption included, in eV", "methods_and_checks": ["Plane-wave PAW DFT on slabs in the DFT code, with no zero-point terms. A learned potential proposed the structures, r²SCAN+rVV10 converged them, and any other method is a single point on those. This sort of step missed our check against measurements. Against 4 measured apparent activation energies, of silanes with silica's OH and of water with Al–CH₃, with zero-point terms added, r²SCAN+rVV10 was off by 0.27 eV on average (31% of their mean size), and too low in 2. On the same structures the error was 0.26 eV (30%) in HSE06-D3(BJ), 0.28 eV (33%) in rev-vdW-DF2, 0.48 eV (56%) in RPBE. Of 5 differences over 0.3 eV between those cases, r²SCAN+rVV10 had the right sign in 3, and was off by 0.45 eV (55%) on average. One reference was measured in supercritical CO₂, and one is our slope through two measured rates. No barrier of a metal precursor, or on a nitride, was checked. As a rough test of energies, one molecule's ligand exchanges in r²SCAN+rVV10 released this share of a whole cycle's measured heat, which includes the film's condensation: 72% for Al₂O₃. RPBE has no dispersion term, so can put a state that dispersion binds, as it does a large adsorbed molecule, far too high. The methods' agreement is therefore also counted without it."], "members": [{"member": "Cl", "note": "Its own record lists a doubt. Its step draws two distant sites together, and its energies may be far lower at a closer pair. It lies at whichever site of one amorphous patch its own search chose, so a difference from another member can be that of their sites.", "r²SCAN+rVV10": 1.85, "HSE06-D3(BJ)": 1.81, "rev-vdW-DF2": 1.63, "RPBE": 1.27, "ωB97M-V": 1.85}, {"member": "Et", "note": "Its own record lists a doubt. Its largest rise ends at a product far above its lowest. It lies at whichever site of one amorphous patch its own search chose, so a difference from another member can be that of their sites.", "r²SCAN+rVV10": 1.18, "HSE06-D3(BJ)": 1.23, "rev-vdW-DF2": 0.88, "RPBE": 1.21}, {"member": "Me", "note": "It lies at whichever site of one amorphous patch its own search chose, so a difference from another member can be that of their sites.", "r²SCAN+rVV10": 0.89, "HSE06-D3(BJ)": 1.06, "rev-vdW-DF2": 0.86, "RPBE": 1.35, "ωB97M-V": 1.12}], "agreement": {"margin": 0.03, "all methods but RPBE": {"on_each_member's_sign": {"agree": 3, "disagree": 0}, "on_each_pair's_order": {"agree": 2, "disagree": 0, "too_close_to_tell": 1}}, "all methods": {"on_each_member's_sign": {"agree": 3, "disagree": 0}, "on_each_pair's_order": {"agree": 1, "disagree": 2}}, "HSE06-D3(BJ) against r²SCAN+rVV10": {"on_each_member's_sign": {"agree": 3, "disagree": 0}, "on_each_pair's_order": {"agree": 3, "disagree": 0}, "mean_difference": 0.06, "mean_absolute_difference_as_percent_of_the_mean_size": 6.6, "mean_absolute_difference_in_changes_between_members_as_percent_of_their_mean_size": 21.9}, "rev-vdW-DF2 against r²SCAN+rVV10": {"on_each_member's_sign": {"agree": 3, "disagree": 0}, "on_each_pair's_order": {"agree": 2, "disagree": 0, "too_close_to_tell": 1}, "mean_difference": -0.183, "mean_absolute_difference_as_percent_of_the_mean_size": 14.0, "mean_absolute_difference_in_changes_between_members_as_percent_of_their_mean_size": 28.1}, "ωB97M-V against r²SCAN+rVV10": {"on_each_member's_sign": {"agree": 2, "disagree": 0}, "on_each_pair's_order": {"agree": 1, "disagree": 0}, "mean_difference": 0.115, "mean_absolute_difference_as_percent_of_the_mean_size": 8.4, "mean_absolute_difference_in_changes_between_members_as_percent_of_their_mean_size": 24.0}, "RPBE against r²SCAN+rVV10": {"on_each_member's_sign": {"agree": 3, "disagree": 0}, "on_each_pair's_order": {"agree": 1, "disagree": 2}, "mean_difference": -0.03, "mean_absolute_difference_as_percent_of_the_mean_size": 27.3, "mean_absolute_difference_in_changes_between_members_as_percent_of_their_mean_size": 108.3}}}, {"quantity": "the reaction energy, in eV", "methods_and_checks": ["Plane-wave PAW DFT on slabs in the DFT code, with no zero-point terms. A learned potential proposed the structures, r²SCAN+rVV10 converged them, and any other method is a single point on those. This sort of step missed our check against measurements. Against 4 measured apparent activation energies, of silanes with silica's OH and of water with Al–CH₃, with zero-point terms added, r²SCAN+rVV10 was off by 0.27 eV on average (31% of their mean size), and too low in 2. On the same structures the error was 0.26 eV (30%) in HSE06-D3(BJ), 0.28 eV (33%) in rev-vdW-DF2, 0.48 eV (56%) in RPBE. Of 5 differences over 0.3 eV between those cases, r²SCAN+rVV10 had the right sign in 3, and was off by 0.45 eV (55%) on average. One reference was measured in supercritical CO₂, and one is our slope through two measured rates. No barrier of a metal precursor, or on a nitride, was checked. As a rough test of energies, one molecule's ligand exchanges in r²SCAN+rVV10 released this share of a whole cycle's measured heat, which includes the film's condensation: 72% for Al₂O₃. RPBE has no dispersion term, so can put a state that dispersion binds, as it does a large adsorbed molecule, far too high. The methods' agreement is therefore also counted without it."], "members": [{"member": "Cl", "note": "Its own record lists a doubt. Its step draws two distant sites together, and its energies may be far lower at a closer pair. It lies at whichever site of one amorphous patch its own search chose, so a difference from another member can be that of their sites.", "r²SCAN+rVV10": 1.85, "HSE06-D3(BJ)": 1.81, "rev-vdW-DF2": 1.63, "RPBE": 1.27, "ωB97M-V": 1.85}, {"member": "Et", "note": "Its own record lists a doubt. Its largest rise ends at a product far above its lowest. It lies at whichever site of one amorphous patch its own search chose, so a difference from another member can be that of their sites.", "r²SCAN+rVV10": -0.54, "HSE06-D3(BJ)": -0.32, "rev-vdW-DF2": -0.65, "RPBE": -0.83}, {"member": "Me", "note": "It lies at whichever site of one amorphous patch its own search chose, so a difference from another member can be that of their sites.", "r²SCAN+rVV10": -0.57, "HSE06-D3(BJ)": -0.45, "rev-vdW-DF2": -0.61, "RPBE": -0.65, "ωB97M-V": -0.46}], "agreement": {"margin": 0.03, "all methods but RPBE": {"on_each_member's_sign": {"agree": 3, "disagree": 0}, "on_each_pair's_order": {"agree": 2, "disagree": 1}}, "all methods": {"on_each_member's_sign": {"agree": 3, "disagree": 0}, "on_each_pair's_order": {"agree": 2, "disagree": 1}}, "HSE06-D3(BJ) against r²SCAN+rVV10": {"on_each_member's_sign": {"agree": 3, "disagree": 0}, "on_each_pair's_order": {"agree": 2, "disagree": 0, "too_close_to_tell": 1}, "mean_difference": 0.1, "mean_absolute_difference_as_percent_of_the_mean_size": 12.8, "mean_absolute_difference_in_changes_between_members_as_percent_of_their_mean_size": 10.7}, "rev-vdW-DF2 against r²SCAN+rVV10": {"on_each_member's_sign": {"agree": 3, "disagree": 0}, "on_each_pair's_order": {"agree": 2, "disagree": 0, "too_close_to_tell": 1}, "mean_difference": -0.123, "mean_absolute_difference_as_percent_of_the_mean_size": 12.5, "mean_absolute_difference_in_changes_between_members_as_percent_of_their_mean_size": 7.4}, "ωB97M-V against r²SCAN+rVV10": {"on_each_member's_sign": {"agree": 2, "disagree": 0}, "on_each_pair's_order": {"agree": 1, "disagree": 0}, "mean_difference": 0.055, "mean_absolute_difference_as_percent_of_the_mean_size": 4.5, "mean_absolute_difference_in_changes_between_members_as_percent_of_their_mean_size": 4.5}, "RPBE against r²SCAN+rVV10": {"on_each_member's_sign": {"agree": 3, "disagree": 0}, "on_each_pair's_order": {"agree": 2, "disagree": 0, "too_close_to_tell": 1}, "mean_difference": -0.317, "mean_absolute_difference_as_percent_of_the_mean_size": 32.1, "mean_absolute_difference_in_changes_between_members_as_percent_of_their_mean_size": 20.7}}}]}